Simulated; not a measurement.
{"formula": "AuRhO2", "space_group": "P6_3/mmc", "property": "spin–orbit splittings at the band edges", "method": {"name": "r²SCAN with spin–orbit coupling", "program": "dft", "known_error": "In our tests on 11 semiconductors with no atom heavier than tellurium, r²SCAN's split-off energies were typically 5% under the measured ones (in Carrier and Wei, arXiv:cond-mat/0403409), while its gaps are usually too narrow, and its spin splittings have had only one test against measurement (Sakano et al., arXiv:1205.3005)."}, "notes": ["The bands, and so the gap, were made self-consistent with spin–orbit coupling, with no atom moved.", "The crystal has an inversion, which with time reversal keeps every level twofold, so no band's spins are split.", "Coordinates of k are in the reciprocal axes of the conventional cell."], "caution": "The crystal's structure or ground state is in some doubt; see the notes after the results.", "structure": {"cell": {"a": 3.096, "c": 12.243}, "sites": [["Au", "2c", "1/3", "2/3", 0.25], ["Rh", "2a", 0, 0, 0], ["O", "4f", "1/3", "2/3", 0.0815]], "relaxed_in": "r²SCAN", "starting_structure": "a calculated one from the Alexandria database"}, "values": {"r²SCAN_gap_without_the_coupling_eV": 0.72, "r²SCAN_gap_with_the_coupling_eV": 0.65, "valence_top_at": "H", "conduction_bottom_at": "near k = (0.35, 0, 0)", "valence_spin_splitting_meV": 0, "valence_spin_splitting_coefficient_α_eV_Å": 0, "conduction_spin_splitting_meV": 0, "conduction_spin_splitting_coefficient_α_eV_Å": 0}, "ground_state": {"method": "r²SCAN", "program": "dft", "energy_above_hull_meV_per_atom": 58, "magnetic_order": "none"}, "notes_on_the_results": {"notes": ["Without the coupling, neither edge is a threefold level that lies clear of the other bands, so no split-off energy is given.", "The remaining notes are on the crystal's structure and ground state.", "In our tests on compounds of Rh, Ir, Pd, Pt or Au with oxygen or a halogen, so narrow a gap in r²SCAN was typically 45 to 65% narrower than HSE06's, which may itself be too wide."]}, "run_times": {"this_property": ["r²SCAN+SOC single point with band energies (8 atoms, 243 k-points, with a search for the band edges over many further k-points): 8 s on 16 vCPUs (AMD EPYC)."]}}